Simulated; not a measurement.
{"formula": "BaRuO4F", "space_group": "P-1", "property": "magnetic ordering temperature, exchange couplings and magnons", "method": {"name": "r²SCAN fit to collinear orders' energies, with a classical Monte Carlo", "program": "The DFT code and UppASD 6.0.2", "known_error": "On insulators in our tests, it came within a quarter of the measured ordering temperature for 8 of 17, and was mostly too high."}, "notes": ["These values belong to the calculated collinear order, which may well not be the real one, and another order would have others.", "The couplings are from the energies of collinear orders, with the relaxed crystal held. 23 runs were made, in cells of up to 56 atoms. The k-meshes have 20 to 40 points.", "The model leaves out anisotropy, which can hold a collinear order against a small gain.", "The Curie–Weiss temperature is much rougher than an ordering temperature, and can have the wrong sign where couplings compete.", "A coupling's neighbours are the number of such pairs that an atom of its first site has, on average.", "With the same couplings, quantum spins S would have mean-field and Curie–Weiss temperatures (S + 1)/S times as large as these classical ones.", "The remaining notes are on the crystal's structure and ground state.", "r²SCAN can choose the wrong magnetic order, or give one to a crystal that really has none."], "caution": "Some of these results are doubtful; see the notes after them.", "values": {"neel_temperature_K": null, "mean_field_temperature_K": null, "curie_weiss_temperature_K": -9.7, "model_keeps_the_order": false, "magnon_bandwidth_meV": null, "mean_spins_with_what_they_induce_μB": {"Ru": 1.0}, "chief_couplings": [{"pair": "Ru–Ru", "distance_Å": 4.33, "neighbours": 1, "spins": "opposed", "J_meV": -0.34}, {"pair": "Ru–Ru", "distance_Å": 4.33, "neighbours": 1, "spins": "opposed", "J_meV": 0.34}, {"pair": "Ru–Ru", "distance_Å": 4.77, "neighbours": 1, "spins": "opposed", "J_meV": -0.71}, {"pair": "Ru–Ru", "distance_Å": 4.77, "neighbours": 2, "spins": "parallel", "J_meV": -0.61}, {"pair": "Ru–Ru", "distance_Å": 6.72, "neighbours": 1, "spins": "opposed", "J_meV": -0.06}, {"pair": "Ru–Ru", "distance_Å": 6.72, "neighbours": 1, "spins": "opposed", "J_meV": -0.05}, {"pair": "Ru–Ru", "distance_Å": 7.15, "neighbours": 2, "spins": "parallel", "J_meV": -0.09}, {"pair": "Ru–Ru", "distance_Å": 7.8, "neighbours": 2, "spins": "parallel", "J_meV": 0.0}, {"pair": "Ru–Ru", "distance_Å": 7.83, "neighbours": 1, "spins": "opposed", "J_meV": -0.05}, {"pair": "Ru–Ru", "distance_Å": 7.9, "neighbours": 1, "spins": "opposed", "J_meV": -0.01}, {"pair": "Ru–Ru", "distance_Å": 8.3, "neighbours": 2, "spins": "parallel", "J_meV": 0.0}, {"pair": "Ru–Ru", "distance_Å": 8.39, "neighbours": 2, "spins": "parallel", "J_meV": 0.0}, {"pair": "Ru–Ru", "distance_Å": 8.53, "neighbours": 2, "spins": "parallel", "J_meV": -0.13}]}, "structure": {"cell": {"a": 4.775, "b": 7.146, "c": 7.77, "alpha": 67.47, "beta": 72.45, "gamma": 89.09}, "sites": [["Ba", "2i", 0.139, 0.3549, 0.2461], ["Ru", "2i", 0.3763, 0.1466, 0.7379], ["O", "2i", 0.1098, 0.944, 0.8408], ["O", "2i", 0.2248, 0.3514, 0.6], ["O", "2i", 0.3171, 0.9177, 0.4096], ["O", "2i", 0.4975, 0.7783, 0.1119], ["F", "2i", 0.3026, 0.5779, 0.8749]], "relaxed_in": "r²SCAN", "starting_structure": "a calculated one from the Alexandria database"}, "ground_state": {"method": "r²SCAN", "program": "dft", "energy_above_hull_meV_per_atom": 71, "magnetic_order": "antiferromagnetic", "kind_of_order_is_decided_in_this_method": false}, "notes_on_the_results": {"notes": ["They are fitted to E = −Σ J e·e over pairs of unit vectors, so a positive J favours parallel spins. There are 15 couplings, out to 8.5 Å, which take in those of longer bonds. Of the couplings, 2 are too small to tell from none, and taken as none. The fit has no separate term for 4 bonds within that reach, the shortest at 6.77 Å, so their couplings are either missing or taken in by others. The fit misses the energies by 0.00 meV per spin, where those energies span 2.5 meV per spin. One of the orders lies 1.7 meV per spin below the calculated order.", "All of one atom's couplings add up to: Ru −0.77 meV. In such a sum each counts as positive where it favours this order. In the model, parallel spins lie 0.87 meV per spin above this order, with the structure held.", "Cooled in UppASD, the model ends in another collinear order, 1.7 meV per spin below this order. In that state the Ru–Ru pairs at 4.33 Å that are opposed in this order have a mean cosine of 0.00, and the Ru–Ru pairs at 4.77 Å that are parallel in this order have a mean cosine of −1.00.", "In a classical Monte Carlo (UppASD) the cooled state orders at 5.9 K, against 9.9 K in mean field. Since that state isn't the collinear order that was calculated, neither of its temperatures is given as a value. In one direction the order has next to no stiffness, so the Monte Carlo's figure depends much on the shape of the sample that was simulated, and isn't given as a value.", "The remaining notes are on the crystal's structure and ground state.", "The crystal's relaxation began in space group C2/m with 14 atoms in the primitive cell, and didn't keep that symmetry.", "The magnetic order is undecided, since the lowest states are too close to rank with confidence.", "The pattern of the opposed spins is in doubt, since the order that was lowest in rougher runs seems to lack a change of structure by which the ground state gained. The gap depends on the order: in r²SCAN and on the same k-points, another state, with a net moment of 1.0 μB per formula unit, has a gap that is 0.06 eV narrower.", "Without a U, the gap in r²SCAN of a compound with moments on an open d shell can be several times too narrow.", "The ground state leaves out spin–orbit coupling, which is strong on Ru, and can change or remove the moments, and with them the order and any gap."]}, "run_times": {"this_property": ["r²SCAN single point, 23 runs (spin-polarised): from 14 s (28 atoms, 40 k-points) to 36 s (56 atoms, 24 k-points) on 16 vCPUs (AMD EPYC), summing to 9.8 min.", "UppASD, classical Heisenberg Monte Carlo temperature scan with the model's ground state (4 spins and 38 couplings per cell, supercells of some thousands of spins): 50 s on 16 vCPUs (AMD EPYC).", "Together these used 2.8 vCPU-hours."]}}